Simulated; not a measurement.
{"formula": "Ca2LaSbO6", "space_group": "P2_1/c", "property": "elastic stiffness", "method": {"name": "r²SCAN, from the stresses under strains of about 1% with the atoms relaxed, at 0 K", "program": "dft", "known_error": "In our tests of r²SCAN on semiconductors and insulators without moments, the bulk modulus was typically 6% from the measured one (167 crystals), and the shear modulus 4%, mostly too high (57)."}, "notes": ["The constants are the independent ones, in Voigt's notation, with x along a and y in the plane of a and b.", "The first three moduli are a polycrystal's, as Hill's means of Reuss's and Voigt's bounds, and they give the sound speeds and the Debye temperature. The hydrostatic bulk modulus is a single crystal's, in the limit of zero pressure. The minimum conductivity is Cahill's estimate of what vibrations alone would carry in the same solid fully disordered, at high temperature, and isn't the crystal's.", "An elastically stable crystal can still have unstable vibrations.", "The values leave out spin–orbit coupling.", "The remaining notes are on the crystal's structure and ground state.", "A real form can lie above another if it is made at high pressure or temperature. DFT can also misrank two forms, as r²SCAN puts rutile above anatase, and hcp Co above bcc.", "The gap in r²SCAN is typically 20 to 30% too narrow, by our tests."], "structure": {"cell": {"a": 5.67, "b": 5.984, "c": 10.044, "beta": 124.73}, "sites": [["Ca", "4e", 0.2497, 0.0488, 0.737], ["La", "2a", 0, 0, 0], ["Sb", "2d", 0.5, 0, 0.5], ["O", "4e", 0.1551, 0.0756, 0.278], ["O", "4e", 0.2553, 0.6708, 0.046], ["O", "4e", 0.4191, 0.2249, 0.0838]], "relaxed_in": "r²SCAN", "starting_structure": "a calculated one from the Materials Project"}, "values": {"bulk_modulus_GPa": 131, "shear_modulus_GPa": 61.6, "young_modulus_GPa": 160, "poisson_ratio": 0.3, "elastically_stable": true, "elastic_constants_GPa": {"C11": 213, "C12": 106, "C13": 78.9, "C22": 245, "C23": 72.7, "C33": 211, "C44": 55.9, "C55": 55.6, "C66": 68.1, "C15": 3.6, "C25": 22.0, "C35": -18.5, "C46": 4.5}, "density_g_per_cm3": 5.18, "hydrostatic_bulk_modulus_GPa": 130, "bulk_modulus_bounds_GPa": [130, 132], "shear_modulus_bounds_GPa": [59.7, 63.4], "universal_anisotropy_index": 0.32, "bulk_over_shear_modulus": 2.13, "young_moduli_along_x_y_z_GPa": [156, 176, 166], "linear_compressibilities_along_x_y_z_per_TPa": [2.52, 2.07, 3.09], "longitudinal_sound_speed_km_per_s": 6.41, "transverse_sound_speed_km_per_s": 3.45, "mean_sound_speed_km_per_s": 3.85, "debye_temperature_K": 475, "minimum_lattice_thermal_conductivity_W_per_m_K": 1.3}, "ground_state": {"method": "r²SCAN", "program": "dft", "energy_above_hull_meV_per_atom": 64, "magnetic_order": "none"}, "notes_on_the_results": {"notes": ["The remaining notes are on the crystal's structure and ground state.", "The crystal lies 64 meV per atom above another structure of this formula, one from the Materials Project in space group Pc."]}, "run_times": {"this_property": ["r²SCAN relaxation in a fixed cell for the elastic constants, 9 runs (20 atoms, 72 k-points): from 8 s (1 step) to 23 s (5 steps) on 16 vCPUs (AMD EPYC), summing to 2.4 min."]}}